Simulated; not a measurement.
{"film": "amorphous In–Ga–Zn oxide (In:Ga:Zn = 1:1:2)", "defect": "one added O", "series": "Added O atoms in amorphous In–Ga–Zn oxide (In:Ga:Zn = 1:1:2), from site to site", "method": "Plane-wave PAW DFT in our DFT code, at the one k-point (¼, ¼, ¼) and at the film's own fixed lattice. r²SCAN found the structures, with the middle of a smooth cutoff at 330 eV in the searches and then at 540 eV. HSE06, DD-PBE0 and HISS are single points at those structures, at 510 eV. DD-PBE0 has 1/ε∞ = 0.28 of exact exchange, by the film's calculated ε∞, and HISS is a double range-separated hybrid. An even number of electrons was relaxed without spin, and then tested for a lower magnetic state in r²SCAN, but in the hybrids only at a peroxide's saddles with a narrow gap. \"HSE06, relaxed\" is no single point, but has each structure converged again in HSE06. At each charge DFT relaxed starting structures about the site. Where a first round of those gave a form of the wanted sort, with an even number of electrons, a learned potential proposed more. The lowest form of that sort was taken, which needn't be the lowest in the cell. Where hops were searched, it then settled, step by step, into any lower minimum that it reaches with its charge kept, either over less than 0.2 eV or, if that minimum is no hop away, by a way no higher than its lowest hop. The film wasn't annealed about it. At −2 the added O is an oxide ion like the rest, and is taken to be the one that is left over when all O are matched to the perfect film's sites by the least movement. At 0 two O are bonded, as a peroxide. The first starts lay within about 3.5 Å of the chosen O, and were followed wherever they relaxed to. The charge −1, which has one hole within 4.2 Å of the added O, was searched from their forms. A single hole counts as trapped if two atoms have at least 0.45 of its spin in r²SCAN, by Hirshfeld's moments. r²SCAN tends to spread a hole, and to distort the film too little about it. It may find none where a hybrid would, and the hybrids' single points may bind one too weakly. That, or a missed form, would make the correlation energy U too low. So a hole was also relaxed in HSE06 directly, with the metals pushed back from one O near the defect, and the spin set there. It began from r²SCAN's lowest minimum, or from the form with no hole, and r²SCAN's starts may include its result. In \"HSE06, relaxed\", levels and comparisons between sites take the lower of the two forms, unless that hole went over 4.2 Å away. Where it's over 0.1 eV the lower, those comparisons leave out the other methods' values that involve this charge, as a film's means always do. They leave out those values in every method where HSE06's hole didn't stay at the defect, and r²SCAN's lies over 0.2 eV above one that spread or went elsewhere. A formation energy has the Fermi level at the same method's conduction edge, counts O from ½O₂ at rest, and has Kumagai and Oba's correction for a charge's images. A level (q/q′) is the Fermi level at which those charges' lowest forms tie. Unless they say otherwise, levels are counted from the same method's conduction edge in the perfect cell, with its atoms at rest, so a positive one is in the band. The valence edge is that cell's highest filled level, and a level under it means that the holes would rather be in the band. Two charges' forms may lie at different places, and what is calculated from both then includes the energy of that move. The edges are from a 2×2×2 mesh through Γ. Electrons that spread over more than a quarter of the atoms are the band's, and give no value. Atoms' charges and spins, lengths and harmonic wavenumbers are r²SCAN's, the last with all but the defect's own atoms held. A free energy adds the ideal gases, those atoms' modes and an O₂'s spin states, less the chosen O's three modes for each O of the film that those atoms include or replace, and no other change in the film's vibrations or edges. To see whether the glass itself had relaxed, each of r²SCAN's forms was undone and relaxed, which can miss a gain. A form one hop away wasn't, and may include one. It's the end of a hop that was recorded, and others may end lower. In, Ga and Zn count as bonded to O, F or N within 2.65, 2.35 and 2.5 Å, and to Cl within 0.35 more. Two anions are bonded within 2.1 Å, or 2.3 with Cl. A metal's count of O leaves out an added O₂. Its bond to O is broken or made if it passes that length by 0.15 Å on both sides. Coordinates are in Å from the middle of the defect's anions, or from the O that has most of a lone hole, as are a form's distances to the chosen site and to other forms. The film's change leaves out any atom that is added or taken out, with its bonds.", "film's_making": "The film is modelled by 8 cubic, periodic and stoichiometric cells of 162 atoms, with no surface and no hydrogen of their own. A learned potential cooled each from a melt, at 30 K/ps from 1,900 to 700 K, at no pressure. Most compositions were cooled more slowly, but those like this one then tend to crystallise. r²SCAN relaxed the cells to zero pressure, though a cube keeps a shear stress of about 1 GPa, and aged them: it put a vacancy (neutral, and +2) or a proton at each O, or a hydride beside each metal atom, relaxed, undid that and relaxed again, and kept any form that was over 0.04 eV lower with no O–O or metal–metal bond. A wider search can still find lower ones. A sputtered or ALD film isn't made so, and its structure may differ.", "known_errors": "At 30 sites of ten such defects in three compositions, r²SCAN's search was repeated with up to twice the starts and other random shakes. Of their 55 forms, 51 kept their energy within 0.05 eV. The other four differed by 0.3 to 0.5 eV (20 to 35% of r²SCAN's mean gap), two each way, so a search can miss a lower form. In cells four times as large, relaxed again in r²SCAN at the lower cutoff and with no new search, 55 formation energies moved by 0.13 eV, and 39 levels by 0.12 (root mean squares; both about 9% of that gap). Those of charged added O, of two holes and of two trapped electrons moved by up to 0.5. At the same structures, 16 r²SCAN levels differed in VASP by 0.04 eV, and 47 formation energies by 0.08 (root mean squares; 3 and 6% of that gap). From each method's conduction edge, 27 two-electron levels of added O, and of N, F or Cl in an O's place, lay on average 0.60 eV higher in r²SCAN than in the RPA with G₀W₀'s edge, and 0.42 higher in HSE06 (20 and 14% of G₀W₀'s gap). DD-PBE0's and HISS's differed from the RPA's by 2 and 4% of it (root mean squares).", "lab_check": "No energy or level of this defect in an amorphous film was compared with a measurement, so those and their trends with composition are unchecked. We found no sound measured energy of a peroxide of In, Ga or Zn. In crystals, the enthalpies of making Li₂O₂, SrO₂ and BaO₂ from their metals' oxides and O₂ were compared with measured ones, at 298 K and with r²SCAN's harmonic modes. HSE06's were too high by 0.29 eV for each added O (a root mean square; 49% of their size), which misses our bar of 0.2 eV, DD-PBE0's by 49%, HISS's by 41% and r²SCAN's by 27%. HSE06's changes between metals were off by 17% of the measured changes, within our bar of 50%. HSE06's gap of amorphous InGaZnO₄ is 21% under measured ones, and DD-PBE0's and HISS's are 8 to 9% over.", "cell": {"atoms": "In18 Ga18 Zn36 O90", "side_Å": 12.8, "film's_density_g/cm³": 5.67}, "site": "cell 6, site 116, an O that was chosen at random, apart from its cell's others", "cell's_gap_eV": {"r²SCAN": 1.37, "HSE06": 2.51, "DD-PBE0": 3.5, "HISS": 3.43, "HSE06, relaxed": 2.55}, "calculated_static_permittivity_in_the_correction": 11.5, "charges": [{"charge": "0", "starting_structures": "42", "it_is": "a peroxide ion", "bonds": ["O–O at 1.479 Å"], "its_anions": [{"atom": "O", "its_metals_(and_how_many_O_each_has)": "Ga at 1.93 Å (5 O), In at 2.19 Å (6 O)", "Bader_charge_e": -0.72}, {"atom": "O", "its_metals_(and_how_many_O_each_has)": "In at 2.07 Å (5 O), Zn at 2.20 Å (5 O)", "Bader_charge_e": -0.68}], "from_the_chosen_site_Å": 3.08, "film's_change": {"furthest_move": "O by 0.42 Å", "bonds_made": "1 Ga–O"}, "atoms_within_3.5_Å_xyz": "O -0.71 -0.22 -0.02; O 0.71 0.22 0.02; Ga -0.51 -2.05 0.57; In 1.28 0.03 -1.96; In -1.87 1.20 1.18; Zn 1.52 2.23 0.36; O 0.94 -1.86 1.77; O -0.41 0.48 2.72; O -0.45 2.76 0.53; O -0.51 -1.06 -2.80; O 0.68 -3.08 -0.54; O 0.25 1.74 -2.68; Zn -1.58 0.67 -2.71; In 1.71 -0.21 2.77; O -1.96 -2.62 -0.53; O 2.83 1.26 -1.30; Zn -0.56 3.04 -1.36; O 2.73 1.31 1.62", "its_own_atoms'_wavenumbers_cm⁻¹": [876, 522, 488, 356, 320, 231], "formation_energy_eV": {"r²SCAN": 0.95, "HSE06": 1.15, "DD-PBE0": 1.15, "HISS": 1.13, "HSE06, relaxed": 1.14}, "to_add_for_a_free_energy_eV": {"against": "0.2 bar of O₂"}}, {"charge": "−1", "starting_structures": "9, of which 7 spread the hole over many atoms", "its_anions": [{"atom": "O", "its_metals_(and_how_many_O_each_has)": "Zn at 2.03 Å (4 O), Zn at 2.11 Å (4 O), In at 2.22 Å (6 O)", "Bader_charge_e": -0.94, "spin": 0.62}], "atoms_with_at_least_0.1_of_the_hole's_spin": [{"atom": "O", "its_metals_(and_how_many_O_each_has)": "Zn at 2.03 Å (4 O), Zn at 2.11 Å (4 O), In at 2.22 Å (6 O)", "Bader_charge_e": -0.94, "spin": 0.62, "is_the_defect's_own_atom": true}, {"atom": "O", "its_metals_(and_how_many_O_each_has)": "Zn at 1.97 Å (4 O), Zn at 1.98 Å (4 O), In at 2.09 Å (6 O)", "Bader_charge_e": -1.12, "spin": 0.28, "from_the_first_Å": 2.52, "is_the_defect's_own_atom": false}], "from_the_chosen_site_Å": 3.15, "film's_change": {"furthest_move": "Zn by 0.94 Å", "move_over_0.5_Å": "2 Zn", "bonds_broken": "3 Zn–O", "bonds_made": "1 Zn–O"}, "atoms_within_3.5_Å_xyz": "O 0.00 0.00 0.00; Zn -1.25 -0.02 1.59; Zn 0.79 1.74 0.89; In 0.97 -1.82 -0.83; O 1.55 -1.61 1.17; O -0.55 -1.57 -2.20; O -0.11 1.28 2.49; Zn -1.78 -0.09 -2.26; O 2.60 1.30 0.39; O -2.75 1.13 1.04; O -1.52 -1.77 2.21; O -0.11 3.22 -0.18; Zn 0.03 -2.76 1.74; Zn -2.07 2.65 -0.09; O -2.14 1.74 -2.04; Zn 3.07 -0.40 1.50; O -3.09 -1.11 -1.05; O 2.39 -0.97 -2.29; Ga 3.16 0.53 -1.34", "formation_energy_eV": {"r²SCAN": 0.22, "HSE06": 0.46, "DD-PBE0": 0.03, "HISS": -0.03, "HSE06, relaxed": 0.42}, "of_which_the_images'_correction_in_r²SCAN_eV": 0.11, "the_hole_as_it_relaxed_in_HSE06_directly,_with_that_method's_lengths_and_spins": {"its_anions": [{"atom": "O", "its_metals_(and_how_many_O_each_has)": "Zn at 2.05 Å (4 O), Zn at 2.17 Å (4 O), In at 2.26 Å (6 O)", "spin": 0.76}], "atoms_with_at_least_0.1_of_the_hole's_spin": [{"atom": "O", "its_metals_(and_how_many_O_each_has)": "Zn at 2.05 Å (4 O), Zn at 2.17 Å (4 O), In at 2.26 Å (6 O)", "spin": 0.76, "is_the_defect's_own_atom": true}, {"atom": "O", "its_metals_(and_how_many_O_each_has)": "Zn at 1.97 Å (4 O), Zn at 1.97 Å (4 O), In at 2.06 Å (6 O)", "spin": 0.19, "from_the_first_Å": 2.5, "is_the_defect's_own_atom": false}], "from_the_chosen_site_Å": 3.15, "from_the_other_charges'_forms_Å": {"0": 5.8, "−2": 0.3}, "film's_change": {"furthest_move": "Zn by 0.95 Å", "move_over_0.5_Å": "2 Zn", "bonds_broken": "2 Zn–O", "bonds_made": "1 Zn–O"}, "formation_energy_eV": {"HSE06, relaxed": 0.42}}}, {"charge": "−2", "starting_structures": "39", "it_is": "an oxide ion", "its_anions": [{"atom": "O", "its_metals_(and_how_many_O_each_has)": "Zn at 1.97 Å (4 O), Zn at 2.02 Å (4 O), Zn at 2.03 Å (4 O), In at 2.23 Å (6 O)", "Bader_charge_e": -1.31}], "from_the_chosen_site_Å": 3.02, "film's_change": {"furthest_move": "Zn by 0.96 Å", "move_over_0.5_Å": "4 Zn", "bonds_broken": "4 Zn–O", "bonds_made": "1 Zn–O"}, "atoms_within_3.5_Å_xyz": "O 0.00 0.00 0.00; Zn -1.34 -0.08 -1.44; Zn 0.89 1.54 0.94; Zn -1.08 -0.15 1.71; In 1.12 -1.82 -0.63; O -0.40 -1.68 -2.06; O 0.06 1.16 2.62; O 1.84 -1.90 1.30; O 2.74 1.17 0.52; O -2.62 1.03 1.22; O 0.05 3.14 -0.03; O -1.99 1.64 -1.87; Zn -1.92 2.58 0.10; O -2.91 -1.22 -0.79; O -1.32 -1.90 2.30; Zn 0.26 -2.89 1.86; O 2.55 -1.05 -2.15", "its_own_atoms'_wavenumbers_cm⁻¹": [538, 402, 344], "highest_filled_Kohn–Sham_level,_where_it's_over_the_valence_edge_and_lies_at_the_defect,_from_the_conduction_edge_eV": {"r²SCAN": -0.61, "HSE06": -1.75, "DD-PBE0": -2.73, "HISS": -2.62, "HSE06, relaxed": -1.79}, "formation_energy_eV": {"r²SCAN": -0.59, "HSE06": -0.71, "DD-PBE0": -1.57, "HISS": -1.6, "HSE06, relaxed": -0.78}, "of_which_the_images'_correction_in_r²SCAN_eV": 0.43, "to_add_for_a_free_energy_eV": {"against": "0.2 bar of O₂"}}], "between_the_charges'_forms_in_r²SCAN_Å": {"0 and −1": 5.7, "0 and −2": 5.7, "−1 and −2": 0.3}, "levels_from_the_conduction_edge_eV": {"(0/−2)": {"r²SCAN": -0.77, "HSE06": -0.93, "DD-PBE0": -1.36, "HISS": -1.37, "HSE06, relaxed": -0.96}, "(0/−1)": {"r²SCAN": -0.73, "HSE06": -0.69, "DD-PBE0": -1.12, "HISS": -1.16, "HSE06, relaxed": -0.72}, "(−1/−2)": {"r²SCAN": -0.81, "HSE06": -1.18, "DD-PBE0": -1.6, "HISS": -1.57, "HSE06, relaxed": -1.2}}, "those_levels_over_the_valence_edge_eV": {"(0/−2)": {"r²SCAN": 0.6, "HSE06": 1.58, "DD-PBE0": 2.14, "HISS": 2.06, "HSE06, relaxed": 1.59}, "(0/−1)": {"r²SCAN": 0.65, "HSE06": 1.82, "DD-PBE0": 2.38, "HISS": 2.27, "HSE06, relaxed": 1.83}, "(−1/−2)": {"r²SCAN": 0.56, "HSE06": 1.33, "DD-PBE0": 1.9, "HISS": 1.85, "HSE06, relaxed": 1.35}}, "correlation_energy_U,_the_second_electron's_level_less_the_first's_eV": {"r²SCAN": -0.08, "HSE06": -0.49, "DD-PBE0": -0.48, "HISS": -0.42, "HSE06, relaxed": -0.48}, "stablest_of_these_charges_at_the_conduction_edge,_before_any_hop": {"r²SCAN": "−2", "HSE06": "−2", "DD-PBE0": "−2", "HISS": "−2", "HSE06, relaxed": "−2"}, "those_methods_agree_on_it": true, "note_on_the_runs": "A run of rough relaxations has up to four, with the time of all and the steps of the longest.", "run_times": ["rough r²SCAN relaxations of a search, in our DFT code, 35 runs (162 to 163 atoms): 107 to 1,649 s each on 4 vCPUs (AMD EPYC, Intel Xeon).", "relaxations with a learned potential, and not DFT, 2 runs (163 atoms): 5 to 7 s each on one shared H100.", "r²SCAN relaxation and single point, in our DFT code, 7 runs (162 to 163 atoms): 190 to 296 s each on 8 vCPUs (AMD EPYC, Intel Xeon).", "single points in HSE06, DD-PBE0, HISS, with the search for lower states, in our DFT code, 4 runs (163 atoms): 39 to 129 s each on one H100.", "HSE06 relaxation and single point, in our DFT code, 5 runs (163 atoms): 23 to 67 s each on one H100.", "r²SCAN force constants by finite differences, in our DFT code, 3 runs (162 to 163 atoms): 219 to 501 s each on 8 vCPUs (AMD EPYC, Intel Xeon).", "the molecule O₂ in each method, in our DFT code (2 atoms): 54 s on one H200.", "rough r²SCAN relaxations of a search, in our DFT code (162 atoms): 96 s on 8 vCPUs (Intel Xeon).", "r²SCAN relaxation and single point, in our DFT code (162 atoms): 12 s on one H200.", "single points in HSE06, DD-PBE0, HISS, with the search for lower states, in our DFT code (162 atoms): 47 s on one H200.", "HSE06 relaxation and single point, in our DFT code (162 atoms): 20 s on one H200.", "single points in r²SCAN, HSE06, DD-PBE0, HISS, with the search for lower states, in our DFT code (162 atoms): 113 s on one H200.", "single points in HSE06, with the search for lower states, in our DFT code (162 atoms): 34 s on one H200."]}